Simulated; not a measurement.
{"formula": "CaCoTeO6", "space_group": "C2", "property": "band gap and magnetic moments under pressure", "method": {"name": "r²SCAN+U (U = 2.3 eV on Co), from cells of slightly less and more volume with the shape and atoms relaxed, at 0 K", "program": "dft", "known_error": "In our tests of r²SCAN on nine mostly stiff crystals without moments, the gap's dE/d ln V was on average 1.0 eV from the measured one and its dE/dP 7 meV per GPa, though a soft crystal's error per GPa can be many times that, and those tests say nothing of a magnet's slopes."}, "notes": ["The slopes leave out spin–orbit coupling, which can change them.", "The remaining notes are on the crystal's structure and ground state.", "The crystal's structure is within 0.1 Å of space group P312.", "In our tests on oxides, the gap in r²SCAN with a U missed measured ones by 0.5 eV on average, and was about as often too wide as too narrow.", "r²SCAN+U can choose the wrong magnetic order, or give one to a crystal that really has none.", "With a U, an order of the d orbitals can distort a crystal far more than it really does."], "caution": "The crystal's structure or ground state is in some doubt; see the notes after the results.", "structure": {"cell": {"a": 5.028, "b": 8.603, "c": 5.085, "beta": 90.57}, "sites": [["Ca", "2a", 0, 0, 0], ["Co", "2b", 0, 0.6699, 0.5], ["Te", "2b", 0, 0.331, 0.5], ["O", "4c", 0.129, 0.5019, 0.7071], ["O", "4c", 0.1795, 0.8087, 0.7086], ["O", "4c", 0.1908, 0.1835, 0.7113]], "relaxed_in": "r²SCAN+U (U = 2.3 eV on Co)", "starting_structure": "a guess, made by putting other elements into a structure that a learned potential had relaxed, and scaling its cell"}, "values": {"gap_slope_with_pressure_meV_per_GPa": -12.4, "gap_slope_with_log_volume_eV": 1.34, "least_direct_gap_slope_with_log_volume_eV": 1.18, "log_moment_slope_with_log_volume": 0.64, "hydrostatic_bulk_modulus_GPa": 108}, "ground_state": {"method": "r²SCAN+U", "program": "dft", "energy_above_hull_meV_per_atom": 7, "band_gap_eV": 1.67, "band_gap_with_spin_orbit_eV": 1.66, "magnetic_order": "ferromagnetic", "kind_of_order_is_decided_in_this_method": false}, "notes_on_the_results": {"notes": ["With 2% less and more volume (steps of 0.02 in ln V), and the shape and atoms relaxed, in the same magnetic order, the pressure changes by +2.28 and −2.06 GPa, which is a bulk modulus of 108 GPa. Each 1% of volume changes a by 0.17%, b by 0.19% and c by 0.64%, and the angles too.", "The r²SCAN+U gap changes by −27 meV when squeezed and by +27 meV when stretched, so dE/d ln V is 1.34 eV and dE/dP is −12.4 meV per GPa.", "The least direct gap changes by −24 meV when squeezed and by +23 meV when stretched, so its dE/d ln V is 1.18 eV and its dE/dP is −10.9 meV per GPa.", "The integral of the spin density's size, which is 0.15 μB per atom, changes by −1.24% when squeezed and by +1.32% when stretched, so d ln m/d ln V is 0.64. The net moment doesn't change.", "The remaining notes are on the crystal's structure and ground state.", "The crystal's relaxation began in space group P312 with 9 atoms in the primitive cell, and didn't keep that symmetry.", "The magnetic order is undecided, since the lowest states are too close to rank with confidence.", "The gap depends on the order: in r²SCAN+U and on the same k-points, another state, with opposed spins and no net moment, has a gap that is 0.07 eV wider."]}, "run_times": {"this_property": ["r²SCAN+U relaxation in a fixed cell, 7 runs (9 atoms, 360 k-points, spin-polarised): from 22 s (2 steps) to 64 s (7 steps) on 16 vCPUs (AMD EPYC), summing to 4.8 min.", "r²SCAN+U single point with band energies, 3 runs (9 atoms, 360 k-points, bands at 78 k-points, spin-polarised): 17 to 20 s each on 16 vCPUs (AMD EPYC), summing to 56 s.", "Together these used 93 vCPU-minutes."]}}